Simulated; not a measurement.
{"material": "Al₀.₂₅Ga₀.₇₅N/In₀.₃₇₅Al₀.₆₂₅N on ZnO(0001)", "family": "junctions of wurtzite nitrides and oxides", "design": {"substrate": "ZnO", "face": "0001", "first": "Al0.25Ga0.75N", "second": "In0.375Al0.625N"}, "junction": "Al₀.₂₅Ga₀.₇₅N/In₀.₃₇₅Al₀.₆₂₅N on ZnO(0001)", "substrate": "ZnO", "face": "0001", "method": "VASP 6.6.1, with our DFT code for larger cells. Each layer is strained to the substrate's lattice and relaxed in r²SCAN+rVV10. Its band edges are HSE06's, plus the shift that spin–orbit coupling gives the valence edge in r²SCAN. A superlattice of the two, relaxed in r²SCAN, lines them up. An alloy's conduction edge is the centre of its lowest unfolded valley. For the second layer, our DFT code then relaxed the small cell and several random ones of 256 atoms in r²SCAN+rVV10, under the same strain, and calculated their levels in HSE06. The random cells' mean edges take the place of the small cell's. They are lined up with that cell by the mean potential at their atoms. The two programs' energies are matched at the small cell's highest filled and lowest empty levels, and our DFT code's unfolded weights are scaled to match VASP's in the small cell. The superlattice, the spin–orbit shift and the structures that are shown are the small cell's.", "check_against_measurements": {"summary": "Against ten measured wurtzite junctions, all with GaN or ZnO as one side, changes in the barrier for holes were worse than predicting none. That comes from ScAlN on GaN, which missed a second-hand value (Jin et al., 2020, as quoted by Lonergan et al., 2026) by 0.79 eV. Our DFT code gives the same barrier within 0.01, and the cause is unchecked. Scandium was left out of these rules after that was seen. The other nine missed by 0.07 on average, where their measured barriers average only 0.11 and none is over 0.25, so they miss the bar too. Of four barriers for electrons, two came out at about half the measured value, and one at over twice it. Larger barriers are unchecked, and the gaps weren't scored.", "properties": {"barrier for electrons": {"bar": "missed, with only four measured junctions against the six needed, which were 0.18 eV off on barriers that average 0.33", "least_change_taken_as_resolved": "0.35 eV"}, "barrier for holes": {"bar": "missed, with an error in a change of 0.25 eV, or 0.09 without one junction with scandium, where predicting no change has 0.17 and the bar is half of that", "least_change_taken_as_resolved": "0.35 eV"}}, "failed": {"barrier for holes, counting one junction with scandium, which was then left out of the family": "an error in a change of 0.25 eV, against a bar of 0.09 and 0.17 for predicting no change"}}, "limits": "The atoms are at rest and the interfaces abrupt. Each layer is taken as coherent and uniform, whether or not it could be grown so. This method's gaps are mostly too small, by up to about 0.3 eV in cubic III–V compounds, 0.5 in cubic II–VI ones and 0.9 in ZnO, so it can close a narrow gap that is really open. On this polar face the layers' polarisation gives them fields. The barriers are the steps at the interfaces, without those. In the second layer, the small cell lines indium up in a chain, which tends to lift and split its top valence levels. That is why the edges are from larger cells. The splitting and the structures that are shown, the superlattice's too, have the chain, and aren't the random alloy's. The random cells' standard errors are only from the scatter between them, and their edges aren't known to have converged with their size. In the second layer, the highest level of some random cells is a tail state with little of Γ's weight, and their band itself lies lower. The alloy of the first layer has only its small cell. An alloy's small cell can split its top valence bands without any strain, which lifts its valence edge. The small cell also mixes the valleys, so the conduction edge can lie 0.3 eV or more above the cell's lowest level, and is then uncertain by about 0.1. The line-up is the mean over two cuts of the alloy's cell, of which the first is shown. The check against measurements was made without the larger cells, so it doesn't test that step.", "definition": "A barrier is the step in energy that a carrier meets in passing from the first layer into the second, as the mean of the superlattice's two interfaces. For electrons it is the second layer's conduction edge less the first's, and for holes the first layer's valence edge less the second's.", "barriers_eV": {"HSE06": {"electrons": -0.627, "holes": 0.072}, "HSE06 with spin–orbit coupling": {"electrons": -0.627, "holes": 0.074}}, "alignment_as_calculated": "of type II, with electrons in the second layer and holes in the first, whose edges lie 2.82 eV apart, though its smaller barrier is near enough to zero for the method's error to change the type", "fields_along_0001_in_the_superlattices_layers_MV_per_cm": [1.0, -2.9], "first_layer": {"material": "Al0.25Ga0.75N", "cell": "one special quasirandom structure of 32 atoms", "unstrained_a_by_Vegards_law_A": 3.162, "mean_strain_in_plane_percent": 2.09, "strain_along_growth_axis_percent": -0.91, "mean_tensile_stress_in_plane_GPa": 9.1, "mean_bond_lengths_A": {"Al–N": 1.916, "Ga–N": 1.967}, "band_gap_eV": {"HSE06": 3.445, "HSE06 with spin–orbit coupling": 3.445}, "HSE06_valleys_above_conduction_edge_eV": {"Γ": [0.0], "U": [2.03, 2.02, 2.02], "M": [2.61, 2.59, 2.59], "K": [2.95]}, "r2SCAN_splitting_of_top_two_valence_bands_by_strain_and_the_cells_low_symmetry_eV": 0.164, "structure_before_relaxing": {"cell_A": [[6.456, 0.0, 0.0], [-3.228, 5.591, 0.0], [0.0, 0.0, 10.13]], "symbols": ["Al", "N", "Ga", "N", "Ga", "N", "Ga", "N", "Ga", "N", "Al", "N", "Ga", "N", "Ga", "N", "Ga", "N", "Ga", "N", "Al", "N", "Ga", "N", "Ga", "N", "Ga", "N", "Al", "N", "Ga", "N"], "positions_A": [[0.0, 1.864, 1.266], [0.0, 1.864, 3.166], [1.614, 0.932, 3.799], [1.614, 0.932, 0.633], [0.0, 1.864, 6.331], [0.0, 1.864, 8.23], [1.614, 0.932, 8.863], [1.614, 0.932, 5.698], [-1.614, 4.659, 1.266], [-1.614, 4.659, 3.166], [0.0, 3.727, 3.799], [0.0, 3.727, 0.633], [-1.614, 4.659, 6.331], [-1.614, 4.659, 8.23], [0.0, 3.727, 8.863], [0.0, 3.727, 5.698], [3.228, 1.864, 1.266], [3.228, 1.864, 3.166], [4.842, 0.932, 3.799], [4.842, 0.932, 0.633], [3.228, 1.864, 6.331], [3.228, 1.864, 8.23], [4.842, 0.932, 8.863], [4.842, 0.932, 5.698], [1.614, 4.659, 1.266], [1.614, 4.659, 3.166], [3.228, 3.727, 3.799], [3.228, 3.727, 0.633], [1.614, 4.659, 6.331], [1.614, 4.659, 8.23], [3.228, 3.727, 8.863], [3.228, 3.727, 5.698]]}, "structure_after_relaxing": {"cell_A": [[6.456, 0.0, 0.0], [-3.228, 5.591, 0.0], [0.0, 0.0, 10.162]], "symbols": ["Al", "N", "Ga", "N", "Ga", "N", "Ga", "N", "Ga", "N", "Al", "N", "Ga", "N", "Ga", "N", "Ga", "N", "Ga", "N", "Al", "N", "Ga", "N", "Ga", "N", "Ga", "N", "Al", "N", "Ga", "N"], "positions_A": [[-0.002, 1.865, 1.261], [-0.004, 1.905, 3.17], [1.61, 0.936, 3.792], [1.577, 0.952, 0.677], [0.0, 1.87, 6.322], [-0.0, 1.866, 8.27], [1.616, 0.936, 8.874], [1.649, 0.954, 5.747], [-1.613, 4.657, 1.259], [-1.582, 4.637, 3.223], [0.002, 3.723, 3.793], [0.002, 3.686, 0.672], [-1.606, 4.658, 6.321], [-1.609, 4.66, 8.276], [0.006, 3.727, 8.876], [0.037, 3.746, 5.693], [3.23, 1.864, 1.25], [3.23, 1.866, 3.198], [4.845, 0.933, 3.802], [4.879, 0.949, 0.668], [3.23, 1.863, 6.33], [3.228, 1.86, 8.23], [4.84, 0.928, 8.864], [4.808, 0.913, 5.766], [1.612, 4.659, 1.261], [1.58, 4.64, 3.219], [3.225, 3.727, 3.812], [3.225, 3.729, 0.646], [1.609, 4.658, 6.317], [1.608, 4.659, 8.22], [3.221, 3.726, 8.851], [3.193, 3.706, 5.775]]}}, "second_layer": {"material": "In0.375Al0.625N", "cell": "one special quasirandom structure of 32 atoms, and 12 random cells of 256 for its edges", "unstrained_a_by_Vegards_law_A": 3.267, "mean_strain_in_plane_percent": -1.19, "strain_along_growth_axis_percent": 1.2, "mean_tensile_stress_in_plane_GPa": -3.9, "mean_bond_lengths_A": {"Al–N": 1.914, "In–N": 2.109}, "band_gap_eV": {"HSE06": 2.889, "HSE06 with spin–orbit coupling": 2.892}, "standard_errors_of_the_random_cells_mean_eV": {"valence_edge": 0.025, "conduction_edge": 0.006, "gap": 0.029}, "small_cells_HSE06_valleys_above_its_own_conduction_edge_eV": {"Γ": [0.0], "U": [2.19, 2.17, 2.18], "K": [2.74], "M": [3.01, 3.0, 3.11]}, "small_cells_r2SCAN_splitting_of_top_two_valence_bands_by_strain_and_its_low_symmetry_eV": 0.026, "small_cells_own_highest_level_above_the_valence_edge_eV": 0.113, "structure_before_relaxing": {"cell_A": [[6.456, 0.0, 0.0], [-3.228, 5.591, 0.0], [0.0, 0.0, 10.574]], "symbols": ["In", "N", "Al", "N", "Al", "N", "In", "N", "Al", "N", "In", "N", "Al", "N", "Al", "N", "Al", "N", "Al", "N", "Al", "N", "In", "N", "Al", "N", "Al", "N", "In", "N", "In", "N"], "positions_A": [[0.0, 1.864, 1.322], [0.0, 1.864, 3.304], [1.614, 0.932, 3.965], [1.614, 0.932, 0.661], [0.0, 1.864, 6.609], [0.0, 1.864, 8.591], [1.614, 0.932, 9.252], [1.614, 0.932, 5.948], [-1.614, 4.659, 1.322], [-1.614, 4.659, 3.304], [0.0, 3.727, 3.965], [0.0, 3.727, 0.661], [-1.614, 4.659, 6.609], [-1.614, 4.659, 8.591], [0.0, 3.727, 9.252], [0.0, 3.727, 5.948], [3.228, 1.864, 1.322], [3.228, 1.864, 3.304], [4.842, 0.932, 3.965], [4.842, 0.932, 0.661], [3.228, 1.864, 6.609], [3.228, 1.864, 8.591], [4.842, 0.932, 9.252], [4.842, 0.932, 5.948], [1.614, 4.659, 1.322], [1.614, 4.659, 3.304], [3.228, 3.727, 3.965], [3.228, 3.727, 0.661], [1.614, 4.659, 6.609], [1.614, 4.659, 8.591], [3.228, 3.727, 9.252], [3.228, 3.727, 5.948]]}, "structure_after_relaxing": {"cell_A": [[6.456, 0.0, 0.0], [-3.228, 5.591, 0.0], [0.0, 0.0, 10.624]], "symbols": ["In", "N", "Al", "N", "Al", "N", "In", "N", "Al", "N", "In", "N", "Al", "N", "Al", "N", "Al", "N", "Al", "N", "Al", "N", "In", "N", "Al", "N", "Al", "N", "In", "N", "In", "N"], "positions_A": [[0.009, 1.874, 1.38], [0.013, 1.71, 3.485], [1.61, 0.905, 4.025], [1.759, 0.868, 0.772], [-0.014, 1.864, 6.58], [-0.011, 2.01, 8.507], [1.638, 0.934, 9.243], [1.613, 0.908, 5.959], [-1.61, 4.678, 1.377], [-1.727, 4.748, 3.264], [-0.014, 3.747, 3.997], [-0.026, 3.874, 0.621], [-1.614, 4.633, 6.585], [-1.511, 4.576, 8.482], [-0.032, 3.736, 9.261], [-0.114, 3.657, 6.081], [3.214, 1.845, 1.476], [3.216, 1.85, 3.393], [4.847, 0.927, 3.986], [4.69, 0.876, 0.834], [3.248, 1.876, 6.461], [3.229, 1.895, 8.316], [4.805, 0.971, 9.322], [4.855, 1.051, 5.882], [1.589, 4.669, 1.376], [1.728, 4.732, 3.289], [3.247, 3.743, 3.916], [3.225, 3.708, 0.918], [1.653, 4.649, 6.627], [1.502, 4.58, 8.731], [3.26, 3.692, 9.383], [3.369, 3.673, 5.823]]}}, "superlattice_before_relaxing": {"cell_A": [[6.456, 0.0, 0.0], [-3.228, 5.591, 0.0], [0.0, 0.0, 31.179]], "symbols": ["Al", "N", "Ga", "N", "Ga", "N", "Ga", "N", "Ga", "N", "Al", "N", "Ga", "N", "Ga", "N", "Ga", "N", "Ga", "N", "Al", "N", "Ga", "N", "Ga", "N", "Ga", "N", "Al", "N", "Ga", "N", "Al", "N", "Ga", "N", "Ga", "N", "Al", "N", "Ga", "N", "Ga", "N", "Ga", "N", "Ga", "N", "In", "N", "Al", "N", "Al", "N", "In", "N", "Al", "N", "In", "N", "Al", "N", "Al", "N", "Al", "N", "Al", "N", "Al", "N", "In", "N", "Al", "N", "Al", "N", "In", "N", "In", "N", "In", "N", "Al", "N", "Al", "N", "In", "N", "Al", "N", "Al", "N", "Al", "N", "Al", "N"], "positions_A": [[-0.002, 1.865, 1.261], [-0.004, 1.905, 3.17], [1.61, 0.936, 3.792], [1.577, 0.952, 0.677], [0.0, 1.87, 6.322], [-0.0, 1.866, 8.27], [1.616, 0.936, 8.874], [1.649, 0.954, 5.747], [-1.613, 4.657, 1.259], [-1.582, 4.637, 3.223], [0.002, 3.723, 3.793], [0.002, 3.686, 0.672], [-1.606, 4.658, 6.321], [-1.609, 4.66, 8.276], [0.006, 3.727, 8.876], [0.037, 3.746, 5.693], [3.23, 1.864, 1.25], [3.23, 1.866, 3.198], [4.845, 0.933, 3.802], [4.879, 0.949, 0.668], [3.23, 1.863, 6.33], [3.228, 1.86, 8.23], [4.84, 0.928, 8.864], [4.808, 0.913, 5.766], [1.612, 4.659, 1.261], [1.58, 4.64, 3.219], [3.225, 3.727, 3.812], [3.225, 3.729, 0.646], [1.609, 4.658, 6.317], [1.608, 4.659, 8.22], [3.221, 3.726, 8.851], [3.193, 3.706, 5.775], [-0.002, 1.865, 11.424], [-0.004, 1.905, 13.332], [1.61, 0.936, 13.954], [1.577, 0.952, 10.839], [-1.613, 4.657, 11.422], [-1.582, 4.637, 13.386], [0.002, 3.723, 13.955], [0.002, 3.686, 10.834], [3.23, 1.864, 11.412], [3.23, 1.866, 13.36], [4.845, 0.933, 13.964], [4.879, 0.949, 10.83], [1.612, 4.659, 11.424], [1.58, 4.64, 13.381], [3.225, 3.727, 13.974], [3.225, 3.729, 10.808], [0.009, 1.874, 16.624], [0.013, 1.71, 18.729], [1.61, 0.905, 19.269], [1.759, 0.868, 16.015], [-0.014, 1.864, 21.824], [-0.011, 2.01, 23.75], [1.638, 0.934, 24.487], [1.613, 0.908, 21.203], [-1.61, 4.678, 16.621], [-1.727, 4.748, 18.507], [-0.014, 3.747, 19.241], [-0.026, 3.874, 15.865], [-1.614, 4.633, 21.829], [-1.511, 4.576, 23.725], [-0.032, 3.736, 24.505], [-0.114, 3.657, 21.325], [3.214, 1.845, 16.72], [3.216, 1.85, 18.637], [4.847, 0.927, 19.23], [4.69, 0.876, 16.078], [3.248, 1.876, 21.704], [3.229, 1.895, 23.559], [4.805, 0.971, 24.565], [4.855, 1.051, 21.125], [1.589, 4.669, 16.619], [1.728, 4.732, 18.533], [3.247, 3.743, 19.159], [3.225, 3.708, 16.162], [1.653, 4.649, 21.87], [1.502, 4.58, 23.975], [3.26, 3.692, 24.626], [3.369, 3.673, 21.066], [0.009, 1.874, 27.248], [0.013, 1.71, 29.352], [1.61, 0.905, 29.892], [1.759, 0.868, 26.639], [-1.61, 4.678, 27.244], [-1.727, 4.748, 29.131], [-0.014, 3.747, 29.864], [-0.026, 3.874, 26.488], [3.214, 1.845, 27.344], [3.216, 1.85, 29.26], [4.847, 0.927, 29.853], [4.69, 0.876, 26.701], [1.589, 4.669, 27.243], [1.728, 4.732, 29.156], [3.247, 3.743, 29.783], [3.225, 3.708, 26.785]]}, "superlattice_after_relaxing": {"cell_A": [[6.456, 0.0, 0.0], [-3.228, 5.591, 0.0], [0.0, 0.0, 31.179]], "symbols": ["Al", "N", "Ga", "N", "Ga", "N", "Ga", "N", "Ga", "N", "Al", "N", "Ga", "N", "Ga", "N", "Ga", "N", "Ga", "N", "Al", "N", "Ga", "N", "Ga", "N", "Ga", "N", "Al", "N", "Ga", "N", "Al", "N", "Ga", "N", "Ga", "N", "Al", "N", "Ga", "N", "Ga", "N", "Ga", "N", "Ga", "N", "In", "N", "Al", "N", "Al", "N", "In", "N", "Al", "N", "In", "N", "Al", "N", "Al", "N", "Al", "N", "Al", "N", "Al", "N", "In", "N", "Al", "N", "Al", "N", "In", "N", "In", "N", "In", "N", "Al", "N", "Al", "N", "In", "N", "Al", "N", "Al", "N", "Al", "N", "Al", "N"], "positions_A": [[-0.018, 1.826, 1.256], [-0.016, 1.87, 3.17], [1.601, 0.925, 3.807], [1.568, 0.926, 0.606], [-0.006, 1.861, 6.344], [-0.001, 1.86, 8.297], [1.612, 0.93, 8.919], [1.646, 0.946, 5.763], [-1.653, 4.652, 1.282], [-1.609, 4.627, 3.239], [-0.009, 3.704, 3.78], [-0.017, 3.676, 0.82], [-1.608, 4.646, 6.343], [-1.608, 4.654, 8.304], [0.006, 3.72, 8.919], [0.032, 3.734, 5.694], [3.213, 1.858, 1.204], [3.217, 1.856, 3.17], [4.828, 0.922, 3.816], [4.854, 0.927, 0.595], [3.224, 1.851, 6.365], [3.227, 1.852, 8.266], [4.843, 0.923, 8.91], [4.797, 0.904, 5.782], [1.62, 4.655, 1.275], [1.582, 4.63, 3.228], [3.212, 3.708, 3.837], [3.212, 3.728, 0.535], [1.599, 4.647, 6.341], [1.605, 4.654, 8.248], [3.22, 3.722, 8.886], [3.186, 3.692, 5.799], [0.005, 1.867, 11.498], [0.008, 1.913, 13.426], [1.645, 0.929, 14.013], [1.579, 0.951, 10.889], [-1.61, 4.652, 11.474], [-1.575, 4.634, 13.436], [0.012, 3.753, 14.042], [0.008, 3.683, 10.882], [3.235, 1.868, 11.459], [3.24, 1.88, 13.402], [4.831, 0.929, 14.025], [4.887, 0.949, 10.883], [1.62, 4.654, 11.48], [1.596, 4.637, 13.44], [3.238, 3.727, 14.063], [3.23, 3.73, 10.843], [0.023, 1.857, 16.587], [0.029, 1.724, 18.699], [1.629, 0.919, 19.219], [1.77, 0.873, 15.954], [-0.003, 1.876, 21.783], [-0.006, 2.018, 23.723], [1.636, 0.941, 24.472], [1.627, 0.919, 21.166], [-1.6, 4.69, 16.574], [-1.719, 4.76, 18.467], [0.006, 3.765, 19.184], [0.019, 3.885, 15.951], [-1.602, 4.643, 21.79], [-1.509, 4.587, 23.698], [-0.032, 3.743, 24.475], [-0.104, 3.668, 21.283], [3.241, 1.855, 16.622], [3.24, 1.864, 18.568], [4.865, 0.944, 19.196], [4.722, 0.872, 15.972], [3.256, 1.883, 21.679], [3.228, 1.901, 23.54], [4.809, 0.978, 24.536], [4.862, 1.062, 21.098], [1.635, 4.687, 16.593], [1.761, 4.752, 18.506], [3.268, 3.751, 19.125], [3.243, 3.726, 16.045], [1.662, 4.657, 21.834], [1.503, 4.586, 23.949], [3.262, 3.701, 24.6], [3.38, 3.678, 21.038], [-0.012, 1.884, 27.242], [-0.018, 1.716, 29.36], [1.593, 0.911, 29.868], [1.742, 0.872, 26.642], [-1.625, 4.678, 27.24], [-1.746, 4.737, 29.145], [-0.021, 3.753, 29.887], [-0.042, 3.879, 26.473], [3.204, 1.851, 27.33], [3.204, 1.854, 29.259], [4.823, 0.908, 29.853], [4.676, 0.883, 26.682], [1.573, 4.674, 27.218], [1.702, 4.73, 29.132], [3.206, 3.746, 29.781], [3.212, 3.713, 26.77]]}, "run_times": ["r²SCAN+rVV10 relaxation of the 32-atom cell in our DFT code (32 atoms): 10 s on 16 vCPUs (AMD EPYC).", "HSE06 levels of the 32-atom cell in our DFT code (32 atoms): 32 s on 16 vCPUs (Intel Xeon).", "r²SCAN+rVV10 relaxation of a random cell of 256 atoms in our DFT code, 12 runs (256 atoms): 114 to 511 s each on 32 vCPUs (AMD EPYC, Intel Xeon).", "HSE06 levels of a random cell of 256 atoms in our DFT code, 6 runs (256 atoms): 87 to 468 s each on 32 vCPUs (AMD EPYC, Intel Xeon).", "HSE06 levels of a random cell of 256 atoms in our DFT code, 6 runs (256 atoms): 12 to 25 s each on one H100."]}